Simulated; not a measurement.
{"formula": "Li4MnBr6F", "space_group": "F-43m", "property": "optical response and colour of a metal", "method": {"name": "r²SCAN+U+rVV10 (U = 1.7 eV on Mn)", "program": "dft", "known_error": "In our tests on 21 metals, its reflectance near 633 nm missed the measured one by 4 percentage points in the median, but by 19 to 28 in copper, TiN and AuAl₂, and in an earlier test by 38 in VN."}, "notes": ["The spectrum is that of independent particles, without local fields or spin–orbit coupling. The free electrons' damping isn't calculated, but taken as 0.1 eV. The transitions between bands are smeared by 0.1 eV, and their lifetimes, which would smooth peaks and dips, are left out.", "A reflectance is a flat surface's at normal incidence, and the colour is that of its mirror reflection in daylight. They and ε are means over polarisations. The film is free-standing and has that mean ε, and the sunlight is AM1.5G. The sphere is far smaller than the wavelength, and a value for a range is a mean over photon energy.", "These are the figures of the magnetic order that is given, and can change much with that order. The plasma energy and colour can be far off if the moments are false.", "The lowest plasmon is taken as the first energy at which ε₁ rises through zero with an ε₂ under 2, or under 5 if that zero is sharp. The strongest peak of energy loss can lie far higher.", "The remaining notes are on the crystal's structure and ground state.", "r²SCAN+U+rVV10 can choose the wrong magnetic order, or give one to a crystal that really has none."], "caution": "The crystal's structure or ground state is in some doubt; see the notes after the results.", "values": {"unscreened_plasma_energy_of_free_electrons_eV": 0.93, "lowest_plasmon_eV": 1.36, "interband_onset_eV": null, "width_of_clear_window_above_plasmon_eV": 2.94, "reflectance_percent": {"450 nm": 9, "550 nm": 6, "633 nm": 4, "650 nm": 4}, "permittivity_at_633_nm": {"ε1": 2.3, "ε2": 0.36}, "interband_ε2": {"0.5 eV": 6.2, "0.75 eV": 2.7, "1 eV": 4.4, "1.25 eV": 2.0, "1.5 eV": 0.15, "2 eV": 0.29, "3 eV": 0.82, "5 eV": 1.2}, "colour_CIELAB": {"L*": 29, "a*": 2, "b*": -10, "C*": 10}, "sunlight_absorbed_by_an_opaque_piece_percent": 88, "daylight_through_a_10_nm_film_percent": 95, "absorption_of_a_small_sphere_in_water_um2_per_um3": {"400 to 700 nm": 3.7, "700 to 1350 nm": 9.2}, "mean_interband_ε2_from_800_to_2500_nm": 2.8}, "structure": {"cell": {"a": 10.645}, "sites": [["Li", "16e", 0.3517, 0.3517, 0.3517], ["Mn", "4a", 0, 0, 0], ["Br", "24f", 0.242, 0, 0], ["F", "4c", 0.25, 0.25, 0.25]], "relaxed_in": "r²SCAN+U+rVV10 (U = 1.7 eV on Mn)", "starting_structure": "a calculated one, made by putting other elements into a structure from the Materials Project or the Crystallography Open Database and relaxing it with the learned potential PET-OMat"}, "ground_state": {"method": "r²SCAN+U+rVV10", "program": "dft", "energy_above_hull_meV_per_atom": 104, "magnetic_order": "ferromagnetic"}, "notes_on_the_results": {"notes": ["The mean ε₁ first rises through zero at 0.76 eV, but with an ε₂ of 2.8 that is too damped to count as a plasmon. With such a loss a zero counts only if its width is under a fifth of its energy, and this one's width is 0.36 eV. The lowest zero that is sharp, or has little loss, is the plasmon at 1.36 eV.", "Up to 8 eV, the mean ε₂ of the transitions between bands has 5 peaks, of which the lowest in energy and the most prominent are 4.8 at 1.0 eV, 0.98 at 3.1 eV, 1.3 at 4.4 eV and 1.3 at 5.0 eV. It is already over 1 at 0.3 eV, the lowest energy that is looked at, so no onset is given. But it falls under 1 higher up. Counting only energies below 5 eV, it stays there longest from 1.32 eV, and that stretch ends at 4.30 eV. It stays under 1 from the plasmon up to 4.30 eV, which is a clear window of 2.94 eV.", "Between 0.5 and 5 eV, a small sphere of it in water absorbs with its most prominent peak at 1.22 eV, where its cross-section for each volume is 25 μm² per μm³ and ε is −0.96 + 2.5i. The sphere's plasmon needs ε₁ near −3.5 and a small ε₂.", "The remaining notes are on the crystal's structure and ground state.", "The Mn ions lie on a symmetry axis and, by a rough count from the net moment, may have their d level partly filled. Uniform strains that split it led to no clearly lower state, but no run started from a Jahn–Teller distortion that alternates from ion to ion. So r²SCAN+U+rVV10 could have missed a gap that needs such a distortion, or an order of the orbitals or charges.", "The ground state's Fermi level lies about 0.2 eV below a gap of about 3.1 eV, with 1 hole between them for every 12 atoms.", "The crystal comes out as a metal with its U, which suits insulators: a U favours moments, and an order of charges or orbitals that would open a gap can be missed."]}, "run_times": {"this_property": ["r²SCAN+U+rVV10 single point with independent-particle optics (12 atoms, 8×8×8 k-mesh, 130 bands, k·p interpolation between the k-points, spin-polarised): 44 s on 16 vCPUs (AMD EPYC)."]}}